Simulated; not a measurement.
{"formula": "C12H18O2", "space_group": "P-1", "property": "band gap", "method": {"name": "HSE06, without phonons or spin–orbit coupling, but for the values that name the coupling", "program": "dft", "known_error": "In our tests on crystals of molecules or rare-gas atoms, HSE06's gap was 2 to 4.6 eV narrower than our G₀W₀'s and 3.8 narrower than one measured band gap, though 0.3 above one edge of absorption."}, "notes": ["HSE06's band edges were sought on its k-mesh, at points where the ground state's bands lie at or near their edges, and where its own levels pointed to a narrower gap. So a place that symmetry doesn't fix is usually taken from those bands, and is only rough.", "Coordinates of k are in the reciprocal axes of the conventional cell."], "values": {"band_gap_eV": 4.77, "gap_type": "indirect", "valence_top_at": "zone-boundary point k = (0.5, 0.5, 0)", "conduction_bottom_at": "near k = (0.25, 0.57, 0.67)", "least_direct_gap_eV": 4.8, "least_direct_gap_at": "near k = (0.37, 0.6, −0.05)", "band_gap_with_spin_orbit_eV": 4.77}, "structure": {"cell": {"a": 5.174, "b": 6.409, "c": 15.589, "alpha": 80.94, "beta": 86.18, "gamma": 71.06}, "sites": [["C", "2i", 0.0047, 0.0658, 0.3611], ["C", "2i", 0.01, 0.8951, 0.2225], ["C", "2i", 0.0464, 0.6872, 0.6805], ["C", "2i", 0.0585, 0.6238, 0.849], ["C", "2i", 0.1465, 0.8782, 0.3071], ["C", "2i", 0.152, 0.9638, 0.141], ["C", "2i", 0.2104, 0.6255, 0.763], ["C", "2i", 0.2063, 0.1857, 0.141], ["C", "2i", 0.2115, 0.5649, 0.6074], ["C", "2i", 0.2747, 0.9323, 0.5996], ["C", "2i", 0.3532, 0.243, 0.0571], ["C", "2i", 0.3873, 0.7084, 0.564], ["H", "2i", -0.0085, 0.5322, 0.1431], ["H", "2i", 0.0297, -0.0273, 0.0851], ["H", "2i", 0.0681, 0.5563, 0.5606], ["H", "2i", 0.147, 0.3466, 0.3048], ["H", "2i", 0.1425, 0.0419, 0.4149], ["H", "2i", 0.146, 0.7203, 0.3458], ["H", "2i", 0.2017, 0.6072, 0.9], ["H", "2i", 0.233, 0.2545, 0.0004], ["H", "2i", 0.2575, 0.0773, 0.5501], ["H", "2i", 0.3495, 0.8325, 0.1371], ["H", "2i", 0.3409, 0.1673, 0.1947], ["H", "2i", 0.3318, 0.3946, 0.632], ["H", "2i", 0.3588, 0.8704, 0.2937], ["H", "2i", 0.3728, 0.7311, 0.4933], ["H", "2i", 0.406, 0.9397, 0.6503], ["H", "2i", 0.3855, 0.4036, 0.0561], ["H", "2i", 0.3971, 0.3726, 0.4207], ["H", "2i", 0.4486, 0.8838, 0.9488], ["O", "2i", 0.2043, 0.1454, 0.7793], ["O", "2i", 0.4598, 0.568, 0.7605]], "relaxed_in": "r²SCAN+rVV10", "starting_structure": "a measured one from the Crystallography Open Database"}, "ground_state": {"method": "r²SCAN+rVV10", "program": "dft", "energy_above_hull_meV_per_atom": 116, "band_gap_eV": 3.43, "magnetic_order": "none"}, "notes_on_the_results": {"notes": ["Spin–orbit coupling doesn't change the gap in r²SCAN on this structure, and so is taken not to change HSE06's.", "The remaining notes are on the crystal's structure and ground state.", "Its volume ends 10% smaller than in the measured structure from which it began. The calculation leaves out thermal and zero-point expansion."]}, "run_times": {"this_property": ["HSE06 single point with band energies (64 atoms, 12 k-points, bands at 9 k-points): 24 s on 16 vCPUs (AMD EPYC).", "r²SCAN single point, 2 runs (64 atoms): 7 s (24 k-points) and 20 s (84 k-points) on 16 vCPUs.", "r²SCAN single point with band energies, 3 runs (64 atoms, 24 k-points): from 10 s (bands at 30 k-points) to 15 s (bands at 60 k-points) on 16 vCPUs (AMD EPYC), summing to 40 s.", "r²SCAN+SOC single point with band energies (64 atoms, 24 k-points, with a search for the band edges over many further k-points): 19 s on 16 vCPUs (AMD EPYC).", "Together these used 29 vCPU-minutes.", "Of these, the runs added for a study of the band edges with spin–orbit coupling (methods run: r²SCAN, r²SCAN+SOC) used 23 vCPU-minutes.", "A calculation may also rest on runs that weren't added for it."]}}